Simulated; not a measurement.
{"formula": "CaMg2Cu2Sn2", "space_group": "R-3m", "property": "Mössbauer parameters", "of": {"nucleus": "119Sn"}, "method": {"name": "r²SCAN", "program": "dft", "known_error": "In our tests its isomer shifts missed 27 measured ones by 0.12 mm/s on average, and its splittings were typically a quarter off, and too large for tin(II)."}, "notes": ["The parameters are for atoms at rest. Velocities are for the γ ray of 23.87 keV. The splitting has the sign of eQVzz, for the excited level's tabulated quadrupole moment Q of −132 mb (Stone, IAEA, INDC(NDS)-0833, 2021).", "The isomer shift is against CaSnO₃ or SnO₂, from the density at the nucleus by a straight line that is fitted to the measured shifts of 27 sites. How well it ranks similar crystals hasn't been tested.", "Spin–orbit coupling is left out, which can move the gradients at and beside Sn. In our tests it moved some heavy elements' by next to nothing, and Bi's in Bi₂Se₃ by over half."], "values": {"sites": {"Sn": {"isomer_shift_mm_per_s": 1.75, "quadrupole_splitting_mm_per_s": -0.32, "Vzz_1e21_V_per_m2": 3.85, "asymmetry": 0, "Vzz_axis": "along c"}}}, "structure": {"cell": {"a": 4.483, "c": 25.717}, "sites": [["Ca", "3a", 0, 0, 0], ["Mg", "6c", 0, 0, 0.1354], ["Cu", "6c", 0, 0, 0.4286], ["Sn", "6c", 0, 0, 0.2543]], "relaxed_in": "r²SCAN", "starting_structure": "a calculated one from the Alexandria database"}, "ground_state": {"method": "r²SCAN", "program": "dft", "energy_above_hull_meV_per_atom": 58, "magnetic_order": "none"}, "notes_on_the_results": {"notes": ["At Sn, a coarser mesh of k-points changes the quadrupole splitting by 0.02 mm/s.", "By Löwdin's projections, Sn's valence shell holds 1.56 s and 3.95 p electrons, of which the p orbital along the axis of Vzz holds 1.35 electrons, and the two across it 1.30 each on average. These counts move charge from anions to cations, so they compare only between sites with like neighbours, and to about 0.03 electron. In our tests an imbalance of under 0.2 electron followed the gradient poorly. In a few test crystals an s electron was worth about +3.6 mm/s of shift, and a p electron −0.4."]}, "run_times": {"this_property": ["r²SCAN single point with electric field gradients (7 atoms, 2,916 k-points): 15 s on 16 vCPUs (AMD EPYC).", "r²SCAN single point with electric field gradients (7 atoms, 1,372 k-points): 21 s on 4 vCPUs (Intel Xeon).", "r²SCAN single point (7 atoms, 722 k-points): 25 s on 4 vCPUs (Intel Xeon).", "Together these used 7.1 vCPU-minutes."]}}